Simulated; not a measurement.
{"formula": "Ca3PbH2", "space_group": "Cmcm", "property": "relaxed structure and formation energy", "method": {"name": "r²SCAN", "program": "dft", "known_error": "On compounds other than oxides and halides in our tests, it missed measured formation enthalpies by 0.06 eV per atom and volumes by 1.6% on average. Its competing phases and elements may have used any of our builds. Put on one zero, their energies agreed within 0.13 meV per atom in nine of ten, but about one magnetic run in fifty ended in another state."}, "notes": ["A learned potential took the relaxation's first steps, and DFT finished it. No distortion of lower symmetry was looked for, except any that an order of spins or orbitals brings, so the crystal may be unstable against one.", "The values with spin–orbit coupling rest on a further run, with no atom moved. All the others leave it out.", "The hull is built from a list of measured and predicted phases of these elements, in the same method. Most of those were relaxed by a learned potential and then loosely by DFT, which in a few left the potential's cell as it was.", "Without spin–orbit coupling, which lowers free atoms of Tl, Pb, Bi and Po, the cohesive energy is too high.", "The formation energy leaves out zero-point energy, which matters with so much hydrogen.", "A label such as Ca1 counts that element's sites, in the structure's order.", "The formation energy is relative to fcc Ca, fcc Pb and H₂ molecules.", "Our list of phases has no other structure of this formula, so none was compared.", "Its two gaps alone don't show whether spin–orbit coupling has inverted the bands.", "Without spin–orbit coupling, the gap in r²SCAN of a compound of Pb, Bi or Po can be far wider than the real one, as it is in PbTe and Bi₂Te₃.", "With spin–orbit coupling a gap in r²SCAN is usually too narrow, unless the bands are inverted, so it needn't be nearer the real one than the gap without."], "caution": "Some of these results are doubtful; see the notes after them.", "values": {"formation_energy_eV_per_atom": -0.727, "energy_above_hull_meV_per_atom": 0, "cohesive_energy_eV_per_atom": 3.02, "band_gap_eV": 0.37, "gap_is_direct": true, "least_direct_gap_eV": 0.37, "density_g_per_cm3": 4.1, "volume_Å3_per_atom": 22.26, "magnetic_order": "none", "formation_energy_with_spin_orbit_eV_per_atom": -0.732, "band_gap_with_spin_orbit_eV": 0.15, "least_direct_gap_with_spin_orbit_eV": 0.15, "dimensions_of_bonding": 3, "is_polar": false, "nearest_neighbours_Å": {"Ca–H": 2.23, "Ca–Pb": 3.33}, "neighbours": {"Ca1": "4 H at 2.25 Å and 2 Pb at 3.47 Å (Pb–Ca–Pb 99°) [CaH₄, all to one side, with angles of 71, 73 and 113°]", "Ca2": "2 H at 2.23 Å (72° apart), 4 Pb (2 at 3.33, 1 at 3.46 and 1 at 3.91 Å) and 7 Ca at 3.61 to 3.73 Å", "Pb": "10 Ca (8 at 3.33 to 3.47 and 2 at 3.91 Å) [2 more Ca at 4.55 Å]", "H": "4 Ca (2 at 2.23 and 2 at 2.25 Å) [HCa₄ tetrahedron]"}, "lowest_mixture_of_other_formulas": [{"formula": "CaH2", "space_group": "Pnma", "share_of_atoms": 0.5, "formation_energy_eV_per_atom": -0.673, "structure_is_from": "the Materials Project"}, {"formula": "Ca2Pb", "space_group": "Pnma", "share_of_atoms": 0.5, "formation_energy_eV_per_atom": -0.717, "structure_is_from": "the Materials Project"}], "energy_above_that_mixture_meV_per_atom": -32}, "measured": ["Measured at 296 K: a = 8.937 Å, b = 11.470 Å and c = 5.255 Å (Huang and Corbett, Inorganic Chemistry, 1997; COD 4323537). The relaxed volume is 0.8% smaller. In the measured cell, the relaxed fractional coordinates put every atom within 0.03 Å of its measured place.", "Measured: volume 22.45 Å³/atom (296 K, diffraction)."], "structure": {"cell": {"a": 8.887, "b": 11.415, "c": 5.265}, "sites": [["Ca", "4c", 0, 0.1084, 0.25], ["Ca", "8g", 0.2033, 0.3893, 0.25], ["Pb", "4c", 0, 0.6929, 0.25], ["H", "8e", 0.1515, 0, 0]], "relaxed_in": "r²SCAN", "before_relaxation": {"source": "a measured one from the Crystallography Open Database", "space_group": "Cmcm", "cell": {"a": 8.937, "b": 11.47, "c": 5.255}, "sites": [["Ca", "4c", 0, 0.1099, 0.25], ["Ca", "8g", 0.2026, 0.3884, 0.25], ["Pb", "4c", 0, 0.6928, 0.25], ["H", "8e", 0.149, 0, 0]]}}, "notes_on_the_results": {"notes": ["With a gap as narrow as this crystal's, r²SCAN can put the wrong valley lowest, as it does in Ge.", "Through its 4 H, Ca1 shares edges with 4 Ca, and corners with 4 Ca (Ca–H–Ca 112°). Through its 2 H, Ca2 shares an edge with 1 Ca, and corners with 4 Ca (Ca–H–Ca 109 to 112°). That count leaves out Pb.", "The relaxed crystal is itself among the listed phases, and the Materials Project or the COD lists a sample in its space group.", "No moments survive from a start with parallel spins.", "The band gap is direct, at Γ."]}, "run_times": {"relaxation_and_ground_state": ["r²SCAN single point, 5 runs (12 atoms): from 6 s (54 k-points, light settings) to 13 s (175 k-points) on 4 vCPUs (AMD EPYC), summing to 46 s.", "r²SCAN relaxation (12 atoms, 80 k-points, 5 steps): 7 s on 16 vCPUs (AMD EPYC).", "r²SCAN single point with band energies (12 atoms, 90 k-points, bands at 102 k-points): 10 s on 16 vCPUs (AMD EPYC).", "r²SCAN single point with band energies (12 atoms, 90 k-points, bands at 4 k-points): 11 s on 4 vCPUs (AMD EPYC).", "r²SCAN+SOC single point with band energies, 2 runs (12 atoms, 54 k-points): 9 s (with a search for the band edges over many further k-points) and 10 s (bands at 12 k-points) on 16 vCPUs (AMD EPYC).", "Together these used 13 vCPU-minutes."]}}